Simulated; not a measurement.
{"formula": "In5Te", "space_group": "Cmmm", "property": "plasma frequency and Fermi velocity", "method": {"name": "r²SCAN", "program": "The DFT code and BoltzTraP2 26.3.1", "known_error": "In our tests on 28 metals, its plasma frequencies missed the measured ones by 13% in the median and were mostly too high, most of all in the magnets Fe and FeSn, at 1.7 and 2.6 times the measured."}, "notes": ["BoltzTraP2 interpolated the bands from 3962 irreducible k-points. The sums over the Fermi surface are at 300 K, without spin–orbit coupling. The plasma frequency is Drude's, unscreened. All electrons are taken to have one mean free path λ, which isn't calculated. Correlations that make electrons heavier are left out."], "values": {"plasma_frequency_eV": 4.98, "rms_fermi_velocity_1e5_m_per_s": 8.57, "resistivity_times_mean_free_path_1e-16_ohm_m2": 17.8, "lowest_plasma_frequency_eV": 4.57, "highest_plasma_frequency_eV": 5.23, "resistivity_times_mean_free_path_along_best_axis_1e-16_ohm_m2": 16.4, "resistivity_times_mean_free_path_along_worst_axis_1e-16_ohm_m2": 19.8}, "structure": {"cell": {"a": 4.917, "b": 12.188, "c": 5.677}, "sites": [["In", "2a", 0, 0, 0], ["In", "4i", 0, 0.3265, 0], ["In", "4j", 0, 0.165, 0.5], ["Te", "2c", 0.5, 0, 0.5]], "relaxed_in": "r²SCAN", "starting_structure": "a calculated one from the Alexandria database"}, "ground_state": {"method": "r²SCAN", "program": "dft", "energy_above_hull_meV_per_atom": 136, "magnetic_order": "none"}, "notes_on_the_results": {"notes": ["The plasma frequency is 5.23 eV along a, 5.12 along c and 4.57 along b, with a root mean square of 4.98. On their own k-mesh, these sums have 0.37 states per eV and atom at the Fermi level.", "The resistivity times λ is 16.4 × 10⁻¹⁶ Ω m² along a, 17.6 along c and 19.8 along b, with a harmonic mean of 17.8."]}, "run_times": {"this_property": ["r²SCAN single point with band energies (6 atoms, 288 k-points, bands at 99 k-points): 17 s on 4 vCPUs (AMD EPYC).", "r²SCAN single point with band energies, 9 runs (6 atoms, 288 k-points): from 7 s (bands at 220 k-points) to 28 s (bands at 1,981 k-points) on 16 vCPUs (AMD EPYC), summing to 2.2 min.", "BoltzTraP2, band interpolation and Boltzmann transport, 4 runs (6 atoms): from 8 s (4 bands, 99 irreducible k-points) to 16 s (5 bands, 1,400 irreducible k-points) on 4 vCPUs (Intel Xeon), summing to 47 s.", "BoltzTraP2, band interpolation and Boltzmann transport (6 atoms, 5 bands, 3,962 irreducible k-points): 58 s on 32 vCPUs (AMD EPYC).", "Together these used 71 vCPU-minutes."]}}